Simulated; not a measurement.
{"series": "O adatoms on faces of Nb", "what_changes": "the face", "about": "These values are gathered from the members' own records, and the series may have further members that aren't given here. A pair of members is compared in the methods that have both. The methods disagree on it if two put it in opposite orders, each by more than any stated margin, and it's otherwise too close to tell if one is within that margin. Signs are counted likewise. A percentage is null where the mean size is within the margin. Agreement between methods doesn't show that they're right.", "quantities": [{"quantity": "barrier for hopping, in the easiest direction, in eV", "methods_and_checks": ["Plane-wave PAW in the DFT code. Sites and paths were searched on a learned potential that was corrected to each member's first method, and were converged in every semilocal one, while any hybrid's values are single points. A barrier for hopping is the highest saddle on the lowest route that was found from the adatom's lowest site to a copy of it, less that site's energy. On flat faces, mostly of metals, r²SCAN+rVV10's barriers have a median error of 26% against 87 measurements, which misses our mark of 20%."], "members": [{"member": "Nb(100)", "r²SCAN+rVV10": 0.665, "PBEsol": 0.623, "RPBE": 0.355}, {"member": "Nb(110)", "r²SCAN+rVV10": 0.584, "PBEsol": 0.581, "RPBE": 0.469}], "agreement": {"margin": 0.02, "all methods": {"on_each_member's_sign": {"agree": 2, "disagree": 0}, "on_each_pair's_order": {"agree": 0, "disagree": 1}}, "PBEsol against r²SCAN+rVV10": {"on_each_member's_sign": {"agree": 2, "disagree": 0}, "on_each_pair's_order": {"agree": 1, "disagree": 0}, "mean_difference": -0.0225, "mean_absolute_difference_as_percent_of_the_mean_size": 3.6, "mean_absolute_difference_in_changes_between_members_as_percent_of_their_mean_size": 48.1}, "RPBE against r²SCAN+rVV10": {"on_each_member's_sign": {"agree": 2, "disagree": 0}, "on_each_pair's_order": {"agree": 0, "disagree": 1}, "mean_difference": -0.213, "mean_absolute_difference_as_percent_of_the_mean_size": 34.0, "mean_absolute_difference_in_changes_between_members_as_percent_of_their_mean_size": 240.7}}}, {"quantity": "adsorption energy, in eV", "methods_and_checks": ["Plane-wave PAW in the DFT code. Sites and paths were searched on a learned potential that was corrected to each member's first method, and were converged in every semilocal one, while any hybrid's values are single points. An adsorption energy is from the clean slab and the free atom, and is negative where the atom binds. Against 26 measured adsorption energies of metal atoms, nearly all on metals, r²SCAN+rVV10's median error is 26% (0.53 eV; always guessing the measured median gives 15%), and it binds too strongly in 21. That misses our mark of 10%."], "members": [{"member": "Nb(100)", "r²SCAN+rVV10": -8.1, "PBEsol": -8.456, "RPBE": -7.32}, {"member": "Nb(110)", "r²SCAN+rVV10": -7.979, "PBEsol": -8.248, "RPBE": -7.375}], "agreement": {"margin": 0.02, "all methods": {"on_each_member's_sign": {"agree": 2, "disagree": 0}, "on_each_pair's_order": {"agree": 0, "disagree": 1}}, "PBEsol against r²SCAN+rVV10": {"on_each_member's_sign": {"agree": 2, "disagree": 0}, "on_each_pair's_order": {"agree": 1, "disagree": 0}, "mean_difference": -0.312, "mean_absolute_difference_as_percent_of_the_mean_size": 3.9, "mean_absolute_difference_in_changes_between_members_as_percent_of_their_mean_size": 71.9}, "RPBE against r²SCAN+rVV10": {"on_each_member's_sign": {"agree": 2, "disagree": 0}, "on_each_pair's_order": {"agree": 0, "disagree": 1}, "mean_difference": 0.692, "mean_absolute_difference_as_percent_of_the_mean_size": 8.6, "mean_absolute_difference_in_changes_between_members_as_percent_of_their_mean_size": 145.5}}}]}